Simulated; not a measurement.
{"formula": "NaCaSiO3(OH)", "space_group": "P2_1", "property": "second-order optical susceptibility", "method": {"name": "r²SCAN perturbation theory to third order, for the electrons at low frequency with the ions held", "program": "The DFT code, with our own scripts for the figures over directions", "known_error": "In our tests on 17 crystals with gaps over 1.5 eV in r²SCAN, a main entry was typically 15% from the one measured with infrared light and at worst 3 times it, in NaNO₂, and small entries were far rougher."}, "notes": ["The response has local fields but no excitons, and keeps r²SCAN's own gap, which is about 5.2 eV on its k-mesh, though a mesh can miss the band edges.", "d is half of χ⁽²⁾, in Voigt's notation with x along a, y along b and z normal to both. Symmetry, and Kleinman's at low frequency, gives the entries that aren't listed, and all change sign in the inverted crystal.", "A powder's d is Kurtz and Perry's root mean square over orientations, which ignores phase matching. The largest d is a size, without its sign.", "Miller's ratio is the powder's d over the cube of the mean linear susceptibility.", "The groups that contain hydrogen are held in one orientation here. In a real crystal such groups often turn or are disordered, which can average their share of the effect away.", "The remaining notes are on the crystal's structure and ground state.", "The gap in r²SCAN is typically 20 to 30% too narrow, by our tests."], "values": {"powder_d_pm_per_V": 0.27, "largest_d_with_pump_and_harmonic_polarised_alike_pm_per_V": 0.4, "light_polarised_for_that_d": "at θ = 45° from z and φ = 50° from x", "d_pm_per_V": {"d23": -0.31, "d16": -0.24, "d22": 0.14, "d14": -0.09}, "refractive_indices_for_light_polarised": {"at θ = 57° from z and φ = 180° from x": 1.605, "along b": 1.615, "at θ = 33° from z and φ = 0° from x": 1.646}, "miller_ratio_pm_per_V": 0.062}, "structure": {"cell": {"a": 5.4, "b": 7.033, "c": 5.453, "beta": 116.46}, "sites": [["Na", "2a", 0.1376, 0, 0.2572], ["Ca", "2a", 0.504, 0.2516, -0.007], ["H", "2a", 0.4603, 0.268, 0.4639], ["Si", "2a", 0.1566, 0.5116, 0.3737], ["O", "2a", 0.1755, 0.0024, 0.802], ["O", "2a", 0.2651, 0.5047, 0.7032], ["O", "2a", 0.2885, 0.6928, 0.2884], ["O", "2a", 0.2888, 0.315, 0.2948]], "relaxed_in": "r²SCAN", "starting_structure": "a measured one from the Crystallography Open Database"}, "ground_state": {"method": "r²SCAN", "program": "dft", "energy_above_hull_meV_per_atom": 0, "magnetic_order": "none"}, "run_times": {"this_property": ["r²SCAN DFPT Raman tensors and χ⁽²⁾ with their ground state (16 atoms, 3×3×3 k-mesh, 4×4×4 k-mesh for the density and further k-points of its own for the field's response): 48 s on 16 vCPUs (AMD EPYC)."]}}